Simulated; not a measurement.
{"formula": "Sr5Ga9", "space_group": "R-3m", "property": "optical response and colour of a metal", "method": {"name": "r²SCAN", "program": "dft", "known_error": "In our tests on 21 metals, its reflectance near 633 nm missed the measured one by 4 percentage points in the median, but by 19 to 28 in copper, TiN and AuAl₂, and in an earlier test by 38 in VN."}, "notes": ["The spectrum is that of independent particles, without local fields or spin–orbit coupling. The free electrons' damping isn't calculated, but taken as 0.1 eV. The transitions between bands are smeared by 0.1 eV, and their lifetimes, which would smooth peaks and dips, are left out.", "A reflectance is a flat surface's at normal incidence, and the colour is that of its mirror reflection in daylight. They and ε are means over polarisations. The film is free-standing and has that mean ε, and the sunlight is AM1.5G. The sphere is far smaller than the wavelength, and a value for a range is a mean over photon energy.", "The lowest plasmon is taken as the first energy at which ε₁ rises through zero with an ε₂ under 2, or under 5 if that zero is sharp. The strongest peak of energy loss can lie far higher. Over 8 eV ε₁ often grazes zero, so the plasmon can be many eV wide, and another zero could have counted. Its energy hasn't been tested against measurement."], "caution": "The crystal's structure or ground state is in some doubt; see the notes after the results.", "values": {"unscreened_plasma_energy_of_free_electrons_eV": 3.42, "least_unscreened_plasma_energy_over_polarisations_eV": 1.44, "polarisation_of_plasmon_and_onset": "across c", "lowest_plasmon_eV": 12.23, "interband_onset_eV": null, "reflectance_percent": {"450 nm": 58, "550 nm": 58, "633 nm": 58, "650 nm": 58}, "permittivity_at_633_nm": {"ε1": -2.3, "ε2": 24}, "interband_ε2": {"0.5 eV": 40, "0.75 eV": 48, "1 eV": 41, "1.25 eV": 36, "1.5 eV": 28, "2 eV": 23, "3 eV": 14, "5 eV": 5.7}, "plasmonic_quality_−ε1/ε2_at_633_nm": 0.1, "colour_CIELAB": {"L*": 81, "a*": 0, "b*": 0, "C*": 0}, "sunlight_absorbed_by_an_opaque_piece_percent": 39, "daylight_through_a_10_nm_film_percent": 21, "width_of_hyperbolic_range_eV": 0.0, "absorption_of_a_small_sphere_in_water_um2_per_um3": {"400 to 700 nm": 15, "700 to 1350 nm": 4.7}, "mean_interband_ε2_from_800_to_2500_nm": 39}, "structure": {"cell": {"a": 5.79, "c": 34.586}, "sites": [["Sr", "3a", 0, 0, 0], ["Sr", "6c", 0, 0, 0.1833], ["Sr", "6c", 0, 0, 0.2836], ["Ga", "3b", 0, 0, 0.5], ["Ga", "6c", 0, 0, 0.3764], ["Ga", "18h", 0.1604, 0.8396, 0.1004]], "relaxed_in": "r²SCAN", "starting_structure": "a guess, made by putting other elements into another crystal's structure, and relaxing or resizing it with learned potentials"}, "ground_state": {"method": "r²SCAN", "program": "dft", "energy_above_hull_meV_per_atom": 106, "magnetic_order": "none"}, "notes_on_the_results": {"notes": ["The free electrons' plasma energy is 3.42 eV (4.1 across c and 1.4 along c). The plasmon is given for light polarised across c, where the crystal conducts best. With the transitions between bands, the lowest plasmon lies at 12.23 eV, where that polarisation's ε₁ rises through zero and ε₂, with the free electrons' part, is 0.22.", "Up to 8 eV, the mean ε₂ of the transitions between bands has a local peak of 51 at 0.8 eV. For light polarised across c, the ε₂ of the transitions between bands is already over 1 at 0.3 eV, the lowest energy that is looked at, so no onset is given. A clear window, in which it stays under 1 just above the plasmon, is looked for only where the plasmon lies under 5 eV.", "At 633 nm, depending on the polarisation, it reflects 57% across c and 60% along c, a contrast of 3 points.", "The absorption of a small sphere of it in water has no strong, clear peak between 0.5 and 5 eV, but rises to 90 μm² per μm³ by 5 eV. The sphere's plasmon needs ε₁ near −3.5 and a small ε₂.", "From 0.3 eV, the lowest energy that is looked at, to 1.93 eV, ε₁ is negative for one polarisation and positive for another. But to count as hyperbolic it has to be larger in size than ε₂ in both, and no such range is 0.05 eV wide. Within that stretch it comes nearest at 0.30 eV, where ε is −119 + 137i across c and 31 + 24i along c.", "The remaining notes are on the crystal's structure and ground state.", "Another structure of this formula, one built by analogy with a form of Eu₅Ga₉, in space group Cmcm, lies 68 meV per atom below the crystal."]}, "run_times": {"this_property": ["r²SCAN single point with independent-particle optics (14 atoms, 242 k-points, 121-point k-mesh for the optics, 205 bands, k·p interpolation between the k-points): 2.8 min on 4 vCPUs (Intel Xeon)."]}}